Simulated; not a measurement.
{"formula": "TiVO4", "space_group": "C2/m", "property": "effective masses", "method": {"name": "r²SCAN+U without spin–orbit coupling or phonons, as the bare bands' conductivity masses, averaged over each edge's carriers at 300 K", "program": "The DFT code and BoltzTraP2 26.3.1"}, "notes": ["A carrier's mass is the harmonic mean over directions.", "The distance to the next band is the least at one k-point, among the states within 0.1 eV of the edge.", "A density-of-states mass is that of one band with both spins which would hold as many carriers.", "The moments are held in their order, which a real crystal may have lost at 300 K. Another order, even of nearly the same energy, can halve or double a heavy mass.", "Values are capped at 50 mₑ. A heavier mass is only rough, and the interpolation's noise can make it far too light.", "These masses can depend strongly on the U, and with the same U two codes differed by a quarter in one of our tests. Real carriers in such a crystal may hop as small polarons, which are left out.", "Coordinates of k are in the reciprocal axes of the conventional cell.", "The remaining notes are on the crystal's structure and ground state.", "r²SCAN+U can choose the wrong magnetic order, or give one to a crystal that really has none.", "A U can give moments to a compound with one d electron that really has none, as it does the metal SrVO₃, and VO₂, whose ions really pair."], "caution": "Some of these results are doubtful; see the notes after them.", "structure": {"cell": {"a": 12.203, "b": 3.741, "c": 6.449, "beta": 106.91}, "sites": [["Ti", "4i", 0.1006, 0, 0.197], ["V", "4i", 0.1982, 0, 0.7809], ["O", "4i", 0.0576, 0, 0.8724], ["O", "4i", 0.1338, 0, 0.5147], ["O", "4i", 0.2614, 0, 0.1455], ["O", "4i", 0.3594, 0, 0.7855]], "relaxed_in": "r²SCAN+U (U = 1.4 eV on Ti and 1 eV on V)", "starting_structure": "a calculated one from the Alexandria database"}, "values": {"electron_mass_mₑ": 10, "electron_masses_by_direction_mₑ": {"along b": 7.3, "at 25° from the normal to the bc plane": 10, "at 25° from c": 16}, "electron_density_of_states_mass_mₑ": 13, "effective_density_of_conduction_states_at_300_K_per_cm3": 1.2e+21, "conduction_bottom_at": "near k = (0.7, 0.34, 0.16)", "distance_to_the_next_conduction_band_of_its_spin_eV": 0.01, "distance_to_the_conduction_bottom_of_the_other_spin_eV": 0.36, "hole_mass_mₑ": 4.5, "hole_masses_by_direction_mₑ": {"along b": 2.2, "along a": 4.9, "normal to the ab plane": "over 50"}, "hole_density_of_states_mass_mₑ": 5.7, "effective_density_of_valence_states_at_300_K_per_cm3": 3.4e+20, "valence_top_at": "near k = (0.02, 0.46, 0.46)", "distance_to_the_next_valence_band_of_its_spin_eV": 0.03, "distance_to_the_valence_top_of_the_other_spin_eV": 2.05}, "ground_state": {"method": "r²SCAN+U", "program": "dft", "energy_above_hull_meV_per_atom": 2, "magnetic_order": "ferromagnetic", "kind_of_order_is_decided_in_this_method": false}, "notes_on_the_results": {"notes": ["Holes, whose edge lies at a point near k = (0.02, 0.46, 0.46): 2.24 mₑ along b, 4.90 along a and 52 normal to the ab plane, with a harmonic mean of 4.47. Their density-of-states mass, that of one band with both spins which would hold as many carriers as all their valleys do, is 5.72 mₑ. At the edge's own wavevector, the next band of its spin lies 0.15 eV lower. Among the states within 0.1 eV of the edge, that vertical distance falls to about 0.03 eV. The other spin's edge lies about 2.05 eV lower.", "HSE06 puts the conduction bottom near k = (1, 0.33, 0), so the electrons' masses may differ from these.", "The gap of these bands, 1.24 eV, is well under HSE06's, 2.70, but HSE06 can overstate the gaps of such compounds, so either may be the nearer.", "The remaining notes are on the crystal's structure and ground state.", "The magnetic order is undecided, since the lowest states are too close to rank with confidence."], "on_the_method": {"known_error": "We have no test on magnets or on bands as narrow as its electrons' and holes', whose masses depend strongly on the functional and the U, and whose real carriers often hop as small polarons."}}, "run_times": {"this_property": ["r²SCAN+U single point with band energies, 6 runs (12 atoms, 288 k-points, spin-polarised): from 10 s (bands at 2 k-points) to 49 s (bands at 320 k-points) on 16 vCPUs (AMD EPYC), summing to 3.1 min.", "BoltzTraP2, band interpolation and Boltzmann transport (12 atoms, 7 bands, 392 irreducible k-points): 11 s on 4 vCPUs (AMD EPYC).", "Together these used 51 vCPU-minutes."]}}